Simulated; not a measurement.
{"formula": "Si2N3H", "space_group": "Cmc2_1", "property": "orbital make-up of the electronic states", "method": {"name": "r²SCAN, with Löwdin's projections of the states", "program": "our DFT code", "known_error": "In our tests on 61 crystals, our DFT code and VASP agreed within 0.05 eV on a centre and 1 point on a share nine times in ten, but another choice of orbitals often changes a share by 10 to 60% of itself, and typically moves a centre by 0.1 eV, or by 0.3 for an early metal's d and 0.7 for a metal's p."}, "notes": ["Our DFT code projects the states on free atoms' orbitals, made orthogonal by Löwdin's method, and our own script averages over energy, so counts and shares are approximate.", "A shell's centre is the mean energy of the middle 80% of its filled states, over all its element's atoms, and its marks are the means around their 10% and 90% points. Its count includes its share of the bonds, so a formally empty shell has one too.", "What a shell has below the lowest energy that is counted, as in the 2s bands of N, O and F, is left out, so its count can be short.", "Energies are from the valence-band top, and states are counted down to −12 eV. A shell may have gaps between its marks, so its centre is a mean and needn't be a level. Weight in a distant band can pull a mark far out, and the centre too.", "The shares of the highest filled and the lowest empty state are means over any states that are degenerate with them. Those within 0.3 eV can differ, since a flatter band nearby can outweigh that state.", "The remaining notes are on the crystal's structure and ground state.", "The gap in r²SCAN is typically 20 to 30% too narrow, by our tests."], "caution": "Some of these results are doubtful; see the notes after them.", "structure": {"cell": {"a": 9.198, "b": 5.416, "c": 4.821}, "sites": [["Si", "8b", 0.1744, 0.1586, 0], ["N", "4a", 0, 0.2578, 0.0669], ["N", "8b", 0.2105, 0.1255, 0.6503], ["H", "4a", 0, 0.4003, 0.2045]], "relaxed_in": "r²SCAN", "starting_structure": "a calculated one from the Alexandria database"}, "values": {"filled_shells": {"Si 3p": {"electrons_per_atom": 1.1, "centre_eV": -4.68, "lower_mark_eV": -7.1, "upper_mark_eV": -2.1}, "N 2p": {"electrons_per_atom": 4.6, "centre_eV": -3.44, "lower_mark_eV": -7.3, "upper_mark_eV": -0.5}, "H 1s": {"electrons_per_atom": 0.4, "centre_eV": -5.75, "lower_mark_eV": -7.4, "upper_mark_eV": -3.5}}, "shares_within_0.3_eV_of_the_valence_band_top_percent": {"N 2p": 93, "Si 3p": 2, "the rest": 4}, "shares_within_0.3_eV_of_the_conduction_band_bottom_percent": {"H 1s": 26, "Si 3p": 6, "N 2p": 4, "the rest": 64}, "shares_of_the_highest_filled_state_percent": {"N 2p": 94, "Si 3p": 2, "the rest": 4}, "shares_of_the_lowest_empty_state_percent": {"H 1s": 27, "N 2p": 2, "Si 3p": 1, "the rest": 70}}, "ground_state": {"method": "r²SCAN", "program": "our DFT code", "energy_above_hull_meV_per_atom": 0, "magnetic_order": "none"}, "notes_on_the_results": {"notes": ["The rest of the states lies in shells that aren't named, such as most elements' outer s, or in no orbital, as between the atoms. At the conduction-band bottom it is so large that the named shells are a poor description."]}, "run_times": {"this_property": ["Our DFT code, r²SCAN single point with density of states (12 atoms, 180 k-points, 12×12×12 k-mesh for the density of states): 25 s on 16 vCPUs (Intel Xeon)."]}}